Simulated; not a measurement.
{"film": "Ru", "face": "Ru(0001)", "precursor": "RuH2(PF3)4", "co_reactants": ["CH3CH2OH"], "about": "A calculated cycle of thermal atomic layer deposition (ALD), in growth on one face of the film itself, so it says nothing of nucleation on another material. Its values are calculated, and use a measurement only where they say so. The precursor and the process may never have been tried, and volatility wasn't calculated. * marks an adsorbed species, (g) a gas and (s) a solid. Formulas show which atoms are joined, and no multiple bonds.", "caveat": "In rev-vdW-DF2's tests of this slab with Cl, CO and an adatom, a finer k-mesh than the energies' moved an energy of adsorption by up to 0.01 eV (0.5%), a wider cell (where the site was the same) by 0.01 eV (0.6%), and more held layers by 0.07 eV (3.3%), where the percentages are of those energies' mean size.", "series": ["Thermal ALD on Ru(0001) with CH3CH2OH, in which the metal's precursor changes", "Thermal ALD on Ru(0001) from RuH2(PF3)4, in which the co-reactant changes", "Thermal ALD from RuH2(PF3)4 and CH3CH2OH, in which the film or its face changes"], "conditions": "RuH2(PF3)4 at 10 Pa for 2 s, then CH3CH2OH at 100 Pa for 10 s, each followed by 5 s in vacuum.", "method": {"slab": "The slab was cut from the crystal at rev-vdW-DF2's lattice (a = 2.711, c = 4.276 Å), and is 6.4 Å thick, with its lowest 50% of atoms held.", "dft": "Plane-wave PAW DFT in our DFT code. Each adsorbed fragment and each step was calculated alone on a slab about 11 to 14 Å wide. Learned potentials proposed poses and paths, and rev-vdW-DF2 gave the structures and the adsorbates' harmonic vibrations. r²SCAN+rVV10, optB88-vdW and RPBE are single points on those. optB88-vdW is close kin to rev-vdW-DF2, so their agreement shows little. RPBE has no dispersion, and can leave a molecule unbound on those structures, which acts as a false barrier to its landing, so its kinetics means little for bulky precursors.", "network": "The steps were listed by rule: the loss of each ligand, the scissions of small fragments, chosen transfers of H and of ligands, and the ways to volatile products. A step outside that list may be faster. A metal complex or silane that any of our cycles doses is taken only in the pose in which it lands, even where a step makes it on the face. Some have a form that is lower by 0.2 to about 2 eV, so such a step can be far too slow. A larger ligand breaks down only by the one or two routes that a rough search with the learned potential PET-MAD found easiest, and takes H in one order. That choice matters: for one Ru precursor, adding other cycles' carbon fragments cut the growth 7 to 600 times, and the precursor's own deposition thousands of times.", "rates": "Harmonic transition-state theory, on the adsorbates' own modes less a saddle's lowest, with those under 50 cm⁻¹ raised to that, and ideal gases with their full entropy. There's no tunnelling, and equivalent paths count once. Diffusion and a molecule's landing in its adsorbed state are assumed to have no barrier. An atom joins or leaves a solid, with no barrier, as a bare adatom. On a flat face a lone one usually lies well above the solid, so the last ligand may leave more easily at a real step or island. A metal atom can also do so with one of the face's O, as at a kink, and in a further run with one halogen. Either can give etching, which may or may not be real. Where DFT's layers of a compound film's own elements, or of Al or Zn, gather into islands, atoms also pass straight between those and the solids, which can speed etching as well as growth, though a step's values are a lone adatom's. Other atoms first have to leave theirs.", "simulation": "Our own mean-field rate equations, with 15 sites a nm² and nothing fitted to measurements, ran from the clean face for up to 100 cycles. Residues can go on building up for thousands, so even a growth that isn't marked as still changing may later fall, or stop. By-products never return, one with a metal, Si or B but no C or H leaves no faster than its vapour pressure in that functional allows (where it isn't also a reactant, and the calculated solids and 100 Pa of O2 can make it up; RPBE's is often many powers of ten above the others', and can give false etching), and the face keeps its structure. In a cycle, residues stay on top and block the face, and a solid that their chemical potentials favour is only noted. The precursor was also run by itself, on the steps that all its cycles on this face share, and once more with its metal's carbides, nitrides, oxides and phosphides free to grow and one atomic layer of the film within reach. Any carbon of its own can also become graphite, with no barrier, in a third such run, and in no other. In those three its own O, and its N except on a nitride, are crowded as its other fragments are. No other solid has a surface of its own, so the model can miss the growth of an oxide that ends a real window. The cycles ended sooner only where they repeated exactly, or were very slow to integrate. Any others are marked as still changing if their deposit varied by over 5% plus 0.005 atoms a nm² in the last 30, unless they swing. A swing's mean can depend on the time steps. Bare foreign adatoms that are under 1e-20 a site name no solid, unless the face also holds islands of them, or bare carbon chains.", "crowding": "A fragment's binding weakens as in DFT's layers of it, or of one with the same two or more atoms other than H, and steeply beyond the densest, which a small cell can make too sharp for a large ligand. Any other, and NH3, is raised by the layer's spreading pressure times its van der Waals footprint, and if it's volatile by at most its binding. Any attraction in DFT's layers is left out, unless single atoms gather into islands. A gas with a calculated vapour pressure counts as volatile above 1e-4 Pa, a sharp switch that can itself start or stop the growth. Only this cycle's own layers lend their curves, so another cycle on this face may crowd the same fragment differently. A molecule that may lie on top of the layer takes almost no room, so one that evaporates slowly can pile up past a layer. A metal complex's saddle is raised as its reactants are, and any other by the mean of its two sides. There are no hydrogen bonds between unlike species, so NH3 and H2O are hindered too much. In 5678 of our rev-vdW-DF2 calculations of a fragment or a saddle in a layer of another, made after this rule was chosen, the mean rise was 0.52 eV, and 0.80 eV by this rule, whose mean error was 0.50 eV (77% of the rises' mean size). 40% of those layers were of O, CO, Cl or F, and 75% on pure metals. A full layer can jam, since a step's products need their whole size in it, which can give a false lack of growth. Growth can be very sensitive to those sizes: making one residue 7% smaller cut one cycle's a hundredfold, and giving fragments that differ only in H their own sizes, in place of one, moved some onsets by over 200 K, in several functionals alike. The model also assumes that H crowds only H, that bare metal atoms crowd only each other, that a co-reactant's own O, N, halogen, Si, B, Al or Zn species crowd only each other (but for O beside a halide or oxide precursor), and that all the rest crowd each other. In DFT's layers those groups do crowd each other. The assumption stands in for a real layer's defects and for reactions on top of it, so the groups' amounts can add up to more than a real face holds. One further run has a single group. Where a layer was calculated in two cells, and its lone fragment binds more strongly in the wider one than in the narrower, that gain is left out, as is any smaller repulsion."}, "checks_against_measurements": ["This model missed our pass mark against published processes (70% of each outcome right, and temperatures within 50 K, better than guessing their median and 75% in order). So did an earlier version, whose cases guided its changes. It ran at its own doses, on flat faces, and is fitted to no case, but wasn't built blind to any. Growth counted, self-limited or not, at any temperature that the paper tried, unless one foreign solid stayed favoured. The figures are rev-vdW-DF2's. Its new cases are too few for a pass. Of 6 processes that grew the metal, it grew it in 3, but all of those are just old cases with one more dose. In 6 that grew an oxide or a nitride, it grew no metal, but nothing else either. For 7 precursors, its temperatures of decomposition were a mean 219 K from the published ones (42% of the absolute temperature; +162 K with its sign), or 120 K (23%; +40 K) if their carbon can become graphite, against 85 K for guessing their median. Many of the published ones are only upper bounds, and one is disputed. On the old cases, which are no test of the changes, it grew the metal in 19 of the 24 that did (RPBE in 4, and rev-vdW-DF2 in 2 if every adsorbate crowds every other), and wrongly in 3 of the 11 that didn't. It was off by 78 K (16%; +58 K) in 18 lowest reported temperatures of growth, against 47 K for guessing, and by 267 K (50%; +255 K) in 8 of decomposition, or 126 K (24%; +37 K) with graphite, against 86 K. Temperatures outside 50 to 650 °C count as those ends, and without graphite 9 of the 15 precursors didn't decompose below 650 °C. Most of the processes that grew the metal burn the ligands of Ru, Rh or Ir, and none confirms the model's growth from a chloride, or of a silicide or an aluminide.", "Against the tabulated enthalpies of 26 whole reactions of 12 precursors (halides, carbonyls and RuO₄), for each molecule of precursor, the mean absolute error was 1.57 eV (47% of the mean size) in rev-vdW-DF2, 1.59 (47%) in r²SCAN+rVV10, 1.94 (57%) in optB88-vdW and 1.76 (52%) in RPBE. Every one was too far uphill in every method, so the methods' spread doesn't show this error. VASP repeated three of them in all but RPBE, and was a further 0.05 to 0.36 eV uphill (2% to 13% of the error). In rev-vdW-DF2, 93 differences between them of over 0.3 eV (5.1 on average) were 15% off, and 95% had the right sign. So rev-vdW-DF2 missed our pass mark (0.5 eV and 15%). For 3 that burn two precursors' ligands, the mean absolute error was 5.53 eV (8.9% of the mean size) in rev-vdW-DF2, 4.46 (7.1%) in r²SCAN+rVV10, 5.67 (9.1%) in optB88-vdW and 4.88 (7.8%) in RPBE. So rev-vdW-DF2 missed our pass mark (the same).", "Against 15 barriers of small molecules on Ru, Rh, Ir and NiAl, derived from measurements (three are those of functionals that match molecular beams, one of them RPBE), the mean absolute error was 0.41 eV (46% of the mean size) in rev-vdW-DF2, 0.50 (55%) in r²SCAN+rVV10, 0.35 (39%) in optB88-vdW and 0.16 (18%) in RPBE. On average rev-vdW-DF2 put the 7 from the gas 0.56 eV (77%) too low, the 5 splittings on the surface 0.29 eV (31%) too low and the 3 recombinations 0.28 eV (22%) too high. In rev-vdW-DF2, 29 differences between them of over 0.2 eV (0.87 on average) were 58% off, and 86% had the right sign. So rev-vdW-DF2 missed our pass mark (0.2 eV and 25%, with differences under 50% off and 85% right in sign). RPBE met it. Trends between faces are barely tested. No measured case had a halogen, a precursor or a large ligand, or was on Mo or a silicide.", "Against 9 binding energies of H, O and small molecules on Ru, Rh and Ir, derived from measurements, the mean absolute error was 0.33 eV (29% of the mean size) in rev-vdW-DF2, 0.49 (43%) in r²SCAN+rVV10, 0.33 (29%) in optB88-vdW and 0.29 (25%) in RPBE. In rev-vdW-DF2, all of them were too strong. RPBE's error is mostly that of NH₃ and two alkanes, which it binds too weakly or not at all. In rev-vdW-DF2, 7 differences between them of over 0.2 eV (0.61 on average) were 25% off, and 100% had the right sign. So rev-vdW-DF2 missed our pass mark (0.2 eV and 25%, with differences under 50% off and 85% right in sign). Trends between faces are barely tested. No measured case had a halogen, a precursor or a large ligand, or was on Mo or a compound."], "this_network": {"fragments": 69, "steps": {"with a saddle": 97, "with no saddle on their lowest proposed path": 4, "with an estimated top": 2, "dropped, since a fragment of theirs falls apart by itself": 1}, "layers": 13}, "how_steps_are_given": "Each functional's list is the reaction energy and the barrier (electronic, in eV), and log10 of the rate constant per second at 200, 300 and 400 °C. All are for the bare face, and count from reactants that lie apart, so crowding changes them. A rate is the constant times each reactant's coverage, and a landing's is for one site at its dose's pressure. The bonds and the prefactor are rev-vdW-DF2's, and the prefactor goes with the electronic barrier at 300 °C. The lists of fastest steps rank only scissions, chosen transfers and desorption, and not additions or most other reverse steps, which may be faster.", "cycle": {"simulation": "rev-vdW-DF2's at 50 °C", "outcome": "unlimited growth, with solid C favoured", "its last cycle's balance for each Ru atom, to two figures, without traces but with side reactions, which an endless supply of gas can make huge": "RuH2(PF3)4(g) → Ru(s) + 4 PF3(g) + H2(g)", "route": "One closed route along that cycle's net flows, for one unit of Ru. Others run beside it, so its net reaction needn't be the balance. On balance this route takes up no CH3CH2OH.", "net": {"reaction": "RuH2(PF3)4(g) → Ru(s) + 4 PF3(g) + H2(g)", "electronic energy, and free energy at 200, 300 and 400 °C with each gas at 1 bar, in eV": {"rev-vdW-DF2": [2.13, -1.07, -1.68, -2.27], "r²SCAN+rVV10": [3.19, -0.01, -0.61, -1.21], "optB88-vdW": [2.1, -1.1, -1.7, -2.29], "RPBE": [1.66, -1.54, -2.14, -2.73]}, "agreement": "The functionals agree on the sign at 300 °C, where they differ by up to 1.53 eV, or 100% of its mean size.", "by_other_methods": {"about": "Enthalpy at 298 K, partly from measurement. The gases and the solid's free atoms are in each method, in Gaussians, with rev-vdW-DF2's vibrations. The atoms condense by their elements' measured enthalpies of sublimation (CRC Handbook, 2000), and a compound forms from its elements in rev-vdW-DF2. It has no spin–orbit coupling, whose lowering of a heavy atom would put deposition further downhill. No rate or simulation uses it. Against the tabulated enthalpies of 12 reductions of gaseous halides and oxides by H₂, the mean absolute error was 0.46 eV (20% of the mean size) in ωB97M-V, 0.55 (23%) in ωB97M(2) and 0.35 (15%) in CCSD(T). So ωB97M-V missed our pass mark (0.5 eV and 15%). On the 26 reactions by which the slabs' methods were checked, the mean absolute error was 0.72 eV (21% of the mean size) in ωB97M-V, 0.85 (25%) in ωB97M(2) and 0.32 (9.4%) in CCSD(T). On the 3 that burn ligands, the mean absolute error was 1.68 eV (2.7% of the mean size) in ωB97M-V, 1.68 (2.7%) in ωB97M(2) and 0.32 (2.1%) in CCSD(T) (on the 1 that gave a value). No scored case had Rh or Ir.", "enthalpy_at_25_°C_eV": {"CCSD(T)": 2.31, "ωB97M-V": 1.9, "ωB97M(2)": 2.57}}}, "doses": [{"dose": "RuH2(PF3)4", "sum": "RuH2(PF3)4(g) → Ru(s) + 4 PF3(g) + 2 H*", "steps": [{"step": "RuH2(PF3)4(g) → RuH2(PF3)4*", "rev-vdW-DF2": [-0.66, 0.0, 3.6, 3.5, 3.5], "r²SCAN+rVV10": [-1.07, 0.0, 3.6, 3.5, 3.5], "optB88-vdW": [-0.89, 0.0, 3.6, 3.5, 3.5], "RPBE": [0.8, 0.8, -10.3, -8.6, -7.4]}, {"step": "RuH2(PF3)4* → RuH2(PF3)3* + PF3*", "note": "Its lowest proposed path had no saddle. Any further barrier is the height of a pose on that path over the lowest one. In DFT further bonds parted beyond its top.", "rev-vdW-DF2": [-3.24, 0.0, 13.0, 13.1, 13.1], "r²SCAN+rVV10": [-3.52, 0.0, 13.0, 13.1, 13.1], "optB88-vdW": [-3.0, 0.0, 13.0, 13.1, 13.1], "RPBE": [-2.78, 0.0, 13.0, 13.1, 13.1], "log10_prefactor": 13.1}, {"step": "RuH2(PF3)3* → RuH(PF3)3* + H*", "rev-vdW-DF2": [-0.18, 0.13, 11.6, 11.8, 12.0], "r²SCAN+rVV10": [-0.2, 0.14, 11.5, 11.8, 12.0], "optB88-vdW": [-0.19, 0.1, 11.9, 12.1, 12.3], "RPBE": [-0.15, 0.18, 11.0, 11.4, 11.7], "bonds_at_the_saddle": "Ru–H 2.34 Å", "log10_prefactor": 13.0}, {"step": "RuH(PF3)3* → Ru(PF3)3* + H*", "rev-vdW-DF2": [-0.15, 0.12, 11.4, 11.6, 11.8], "r²SCAN+rVV10": [-0.17, 0.12, 11.4, 11.6, 11.8], "optB88-vdW": [-0.15, 0.12, 11.4, 11.6, 11.8], "RPBE": [-0.12, 0.19, 10.6, 11.0, 11.2], "bonds_at_the_saddle": "Ru–H 2.39 Å", "log10_prefactor": 12.7}, {"step": "Ru(PF3)3* → Ru(PF3)2* + PF3*", "rev-vdW-DF2": [-0.15, 0.42, 8.2, 8.9, 9.5], "r²SCAN+rVV10": [-0.29, 0.38, 8.6, 9.3, 9.8], "optB88-vdW": [-0.1, 0.4, 8.3, 9.0, 9.6], "RPBE": [0.03, 0.57, 6.5, 7.5, 8.3], "bonds_at_the_saddle": "Ru–P 3.30 Å", "log10_prefactor": 12.6}, {"step": "Ru(PF3)2* → Ru(PF3)* + PF3*", "rev-vdW-DF2": [-0.6, 8.4, 9.1, 9.6], "r²SCAN+rVV10": [-0.61, 0.47, 7.4, 8.3, 8.9], "optB88-vdW": [-0.58, 0.35, 8.8, 9.4, 9.9], "RPBE": [-0.52, 0.31, 9.1, 9.7, 10.1], "bonds_at_the_saddle": "Ru–P 3.33 Å", "log10_prefactor": 12.5}, {"step": "Ru(PF3)* → Ru* + PF3*", "rev-vdW-DF2": [-0.04, 0.44, 8.1, 8.9, 9.5], "r²SCAN+rVV10": [0.0, 0.52, 7.3, 8.3, 8.9], "optB88-vdW": [-0.04, 0.46, 7.9, 8.8, 9.4], "RPBE": [-0.13, 0.47, 7.9, 8.7, 9.3], "bonds_at_the_saddle": "Ru–F 3.34 Å", "log10_prefactor": 12.8}, {"step": "PF3* → PF3(g)", "times": "4", "rev-vdW-DF2": [1.81, 1.81, -1.8, 1.3, 3.5], "r²SCAN+rVV10": [2.24, 2.24, -6.4, -2.5, 0.3], "optB88-vdW": [1.8, 1.8, -1.7, 1.5, 3.6], "RPBE": [1.21, 1.21, 4.6, 6.6, 8.0], "log10_prefactor": 17.2}, {"step": "Ru* → Ru(s)", "reaction_energy_eV": {"rev-vdW-DF2": -1.34, "r²SCAN+rVV10": -1.37, "optB88-vdW": -1.26, "RPBE": -1.24}}]}, {"dose": "CH3CH2OH", "sum": "2 H* → H2(g)", "steps": [{"step": "2 H* → H2*, with no saddle by assumption", "note": "Many starts of H2* fell apart as they relaxed on the learned potential PET-MAD, so the simulation lets it split and rejoin with no saddle, beside any path that has one. DFT didn't test that.", "reaction_energy_eV": {"rev-vdW-DF2": 0.71, "r²SCAN+rVV10": 0.77, "optB88-vdW": 0.67, "RPBE": 0.66}}, {"step": "H2* → H2(g)", "rev-vdW-DF2": [0.52, 0.52, 9.1, 9.9, 10.5], "r²SCAN+rVV10": [0.69, 0.69, 7.3, 8.5, 9.3], "optB88-vdW": [0.44, 0.44, 9.9, 10.6, 11.1], "RPBE": [0.28, 0.28, 11.6, 12.0, 12.3], "log10_prefactor": 14.5}]}]}, "competing_reactions": {"fastest_steps_of_each_reactant_and_ligand": {"RuH2(PF3)4*": [{"step": "RuH2(PF3)4* → RuH(PF3)4* + H*", "rev-vdW-DF2": [-2.07, 0.0, 13.0, 13.1, 13.1], "r²SCAN+rVV10": [-2.5, 0.0, 13.0, 13.1, 13.1], "optB88-vdW": [-1.78, 0.0, 13.0, 13.1, 13.1], "RPBE": [-0.87, 0.0, 12.3, 12.1, 11.9], "bonds_at_the_saddle": "Ru–H 2.78 Å", "log10_prefactor": 13.1}, {"step": "RuH2(PF3)4* → RuH2(PF3)3* + PF3*", "values": "as above"}, {"step": "RuH2(PF3)4* + H* → RuH(PF3)4* + H2*", "note": "Its top isn't a converged saddle, but is held where a learned potential's was.", "rev-vdW-DF2": [-1.35, 0.0, 13.0, 13.1, 13.1], "r²SCAN+rVV10": [-1.73, 0.0, 13.0, 13.1, 13.1], "optB88-vdW": [-1.12, 0.0, 13.0, 13.1, 13.1], "RPBE": [-0.22, 0.59, 6.2, 7.3, 8.0], "log10_prefactor": 13.1}, {"step": "RuH2(PF3)4* → RuH2(PF3)4(g)", "rev-vdW-DF2": [0.66, 0.66, 11.3, 12.4, 13.1], "r²SCAN+rVV10": [1.07, 1.07, 7.0, 8.8, 10.1], "optB88-vdW": [0.89, 0.89, 8.9, 10.4, 11.4], "RPBE": [-0.8, 0.0, 13.0, 13.1, 13.1], "log10_prefactor": 18.2}], "CH3CH2OH*": [{"step": "CH3CH2OH* → CH3CH2OH(g)", "rev-vdW-DF2": [0.83, 0.83, 8.0, 9.4, 10.3], "r²SCAN+rVV10": [1.02, 1.02, 6.0, 7.8, 9.0], "optB88-vdW": [0.88, 0.88, 7.5, 9.0, 10.0], "RPBE": [0.03, 0.03, 13.0, 13.1, 13.1], "log10_prefactor": 16.7}, {"step": "CH3CH2OH* → CH3CH2O* + H*", "rev-vdW-DF2": [-0.75, 0.72, 7.4, 8.4, 9.0], "r²SCAN+rVV10": [-0.83, 0.77, 6.9, 7.9, 8.6], "optB88-vdW": [-0.7, 0.77, 6.9, 7.9, 8.6], "RPBE": [-0.54, 0.85, 6.0, 7.1, 8.0], "bonds_at_the_saddle": "O–H 1.43 Å", "log10_prefactor": 14.7}, {"step": "CH3CH2OH* → CH2CH2OH* + H*", "rev-vdW-DF2": [-0.26, 0.59, 7.1, 7.9, 8.5], "r²SCAN+rVV10": [-0.38, 0.56, 7.4, 8.2, 8.7], "optB88-vdW": [-0.11, 0.7, 5.9, 6.9, 7.7], "RPBE": [0.13, 0.87, 4.1, 5.5, 6.4], "bonds_at_the_saddle": "C–H 1.52 Å", "log10_prefactor": 13.1}], "PF3*": [{"step": "PF3* → PF2* + F*", "rev-vdW-DF2": [-0.05, 0.91, 3.2, 4.9, 6.1], "r²SCAN+rVV10": [-0.09, 0.92, 3.1, 4.8, 5.9], "optB88-vdW": [-0.01, 0.94, 2.9, 4.6, 5.8], "RPBE": [0.13, 1.07, 1.5, 3.5, 4.9], "bonds_at_the_saddle": "F–P 2.11 Å", "log10_prefactor": 12.9}, {"step": "PF3* → PF3(g)", "values": "as above"}]}, "the_precursor_alone": {"about": "One dose and purge of the precursor on the clean face at 400 °C, in rev-vdW-DF2's simulation.", "gases_given_off_less_taken_up_per_nm2": {"PF3(g)": 27, "HF(g)": 16, "RuH2(PF3)4(g)": -8.2, "H2(g)": 0.45}, "left_on_each_nm2": {"PF*": 3.3, "P*": 3.0}, "one_of_its_routes": "RuH2(PF3)4(g) → Ru(s) + 10/3 PF3(g) + 2 HF(g) + 2/3 P*", "steps": [{"step": "RuH2(PF3)4(g) → RuH2(PF3)4*", "values": "as above"}, {"step": "RuH2(PF3)4* → RuH(PF3)4* + H*", "values": "as above"}, {"step": "RuH(PF3)4* → RuH(PF3)3* + PF3*", "note": "Its top isn't a converged saddle, but is held where a learned potential's was.", "rev-vdW-DF2": [-1.35, 0.0, 13.0, 13.1, 13.1], "r²SCAN+rVV10": [-1.23, 0.0, 13.0, 13.1, 13.1], "optB88-vdW": [-1.4, 0.0, 13.0, 13.1, 13.1], "RPBE": [-2.05, 0.0, 13.0, 13.1, 13.1], "log10_prefactor": 13.1}, {"step": "RuH(PF3)3* → Ru(PF3)3* + H*", "values": "as above"}, {"step": "Ru(PF3)3* → Ru(PF3)2* + PF3*", "values": "as above"}, {"step": "Ru(PF3)2* → Ru(PF3)* + PF3*", "values": "as above"}, {"step": "Ru(PF3)* → Ru* + PF3*", "values": "as above"}, {"step": "PF3* → PF2* + F*", "times": "2/3", "values": "as above"}, {"step": "PF3* → PF3(g)", "times": "10/3", "values": "as above"}, {"step": "PF2* → PF* + F*", "times": "2/3", "rev-vdW-DF2": [-0.2, 0.62, 6.5, 7.6, 8.4], "r²SCAN+rVV10": [-0.28, 0.7, 5.6, 6.9, 7.8], "optB88-vdW": [-0.19, 0.62, 6.5, 7.7, 8.5], "RPBE": [-0.06, 0.73, 5.4, 6.7, 7.6], "bonds_at_the_saddle": "P–F 2.14 Å", "log10_prefactor": 13.1}, {"step": "PF* → F* + P*", "times": "2/3", "rev-vdW-DF2": [0.04, 0.87, 4.0, 5.6, 6.7], "r²SCAN+rVV10": [-0.04, 0.96, 3.0, 4.8, 6.0], "optB88-vdW": [-0.01, 0.82, 4.6, 6.1, 7.1], "RPBE": [0.21, 0.98, 2.9, 4.7, 5.9], "bonds_at_the_saddle": "F–P 2.16 Å", "log10_prefactor": 13.3}, {"step": "F* + H* → HF*", "times": "2", "rev-vdW-DF2": [0.79, 1.14, 1.8, 3.9, 5.3], "r²SCAN+rVV10": [0.95, 1.31, 0.1, 2.4, 4.1], "optB88-vdW": [0.78, 1.16, 1.6, 3.7, 5.2], "RPBE": [0.57, 1.05, 2.9, 4.7, 6.1], "bonds_at_the_saddle": "F–H 1.29 Å", "log10_prefactor": 13.9}, {"step": "HF* → HF(g)", "times": "2", "rev-vdW-DF2": [0.22, 0.22, 11.9, 12.2, 12.3], "r²SCAN+rVV10": [0.33, 0.33, 10.7, 11.2, 11.5], "optB88-vdW": [0.23, 0.23, 11.7, 12.0, 12.2], "RPBE": [-0.04, 0.0, 13.0, 13.1, 13.1], "log10_prefactor": 14.1}, {"step": "Ru* → Ru(s)", "values": "as above"}]}, "by_thermodynamics": {"about": "Each reactant's most favourable overall reaction by itself or with the film, whatever its rate, among the calculated solids and this network's gases, by rev-vdW-DF2's free energy at 300 °C.", "RuH2(PF3)4": {"reaction": "1/3 Ru(s) + RuH2(PF3)4(g) → 2/3 Ru2P(s) + 10/3 PF3(g) + 2 HF(g)", "electronic energy, and free energy at 200, 300 and 400 °C with each gas at 1 bar, in eV": {"rev-vdW-DF2": [2.17, -1.15, -1.81, -2.45], "r²SCAN+rVV10": [3.14, -0.18, -0.83, -1.48], "optB88-vdW": [2.32, -1.0, -1.65, -2.3], "RPBE": [1.67, -1.65, -2.3, -2.95]}, "agreement": "The functionals agree on the sign at 300 °C, where they differ by up to 1.47 eV, or 89% of its mean size."}, "CH3CH2OH": {"reaction": "CH3CH2OH(g) → 1/2 CO2(g) + 3/2 CH4(g)", "electronic energy, and free energy at 200, 300 and 400 °C with each gas at 1 bar, in eV": {"rev-vdW-DF2": [-0.68, -1.36, -1.48, -1.6], "r²SCAN+rVV10": [-0.68, -1.36, -1.48, -1.6], "optB88-vdW": [-0.71, -1.4, -1.52, -1.63], "RPBE": [-0.92, -1.61, -1.72, -1.84]}, "agreement": "The functionals agree on the sign at 300 °C, where they differ by up to 0.24 eV, or 15% of its mean size."}}, "decomposition_in_the_gas": {"method": "Single points in Gaussian bases in our DFT code, on PBE0-D3(BJ) structures, for the single steps that a search with the learned potential OrbMol-v2 found likeliest. Saddles have transition-state theory's rates, and bonds that break without one a ceiling, from rejoining at every collision. The rates are for 10 Pa of the vapour in 100 Pa of N2, and are forward ones alone, so less is lost where the products rejoin. Surfaces, chains and routes of several steps aren't counted, and can be far faster. Against 5 measured rates of silanes' and aluminium alkyls' eliminations at high pressure, the rates were off by a mean factor of 18.1 in ωB97M-V, 19.8 in PBE0-D3(BJ) and 86.0 in r²SCAN-D4. As free-energy barriers, in ωB97M-V, 8 differences between them of over 0.2 eV (0.68 on average) were 29% off, and 100% had the right sign. So ωB97M-V missed our pass mark (tenfold, with differences under 50% off and 85% right in sign). No transition metal's rate was checked, nor the slowing at low pressure. These rates aren't in the simulation.", "RuH2(PF3)4": {"fastest_at_400_°C": "RuH2(PF3)4 → RuH2(PF3)3 + PF3", "log10 of a ceiling on the calculated channels' forward rate per second at 200, 300 and 400 °C": {"ωB97M-V": [-0.7, 2.8, 5.2], "PBE0-D3(BJ)": [-0.5, 2.6, 4.9], "r²SCAN-D4": [-0.1, 2.9, 5.0], "ωB97M(2)": [-1.4, 1.9, 4.3], "CCSD(T)": [-1.1, 2.2, 4.7]}}, "CH3CH2OH": {"fastest_at_400_°C": "CH3CH2OH → C2H4 + H2O", "log10 of the calculated channels' forward rate per second at 200, 300 and 400 °C": {"ωB97M-V": [-16.4, -11.2, -7.5], "PBE0-D3(BJ)": [-16.1, -10.9, -7.2], "r²SCAN-D4": [-14.7, -9.7, -6.2], "ωB97M(2)": [-16.9, -11.6, -7.8], "CCSD(T)": [-17.1, -11.8, -7.9]}}}}, "simulated_growth": {"about": "Simulated every 25 °C. Growth is the metal's atoms a nm² in the last cycle, and counts from 0.15. It's unlimited, as in chemical vapour deposition, if it's over 30 or if a dose of the precursor by itself still deposits over a quarter as much after 200 to 1,900 s of it, on the shared steps, which lack any traps or routes that this cycle's add. That deposit may then still be changing, by tenfold or more. What one reactant deposits otherwise is named at about that share, and etching is a net loss of the metal. Such rates assume an endless supply of gas. Self-limited growth needn't be saturated, since the cycle may clear the residues that stop a reactant by itself. A window is where growth is self-limited, the metal's share of the deposit is within 9 at.% of the film's, the precursor doesn't go on depositing with its residues, and no foreign solid is named. One is named only if it's favoured at the end of every dose (in unlimited growth, of the precursor's), among the elements and the incomplete set of compounds, nearly all binary, that were calculated. The face also has to hold over one atom a nm² of each of its foreign elements, even if only in whole ligands, so a solid may be favoured within a window too. Of several, the one that gains most for each of its atoms is named, though another may be more stable. All four functionals put every checked deposition from a halide, a carbonyl or RuO4 too far uphill, by about half of its enthalpy's mean size, so a lack of growth, or etching, may be false even where they agree.", "rev-vdW-DF2": {"°C": [100, 150, 200, 250, 300, 350, 400], "Ru in a cycle": [0.26, 0.31, 0.28, 0, 0.41, 0, 0], "Ru from the precursor alone": [0.27, 0.31, 0.28, 0.34, 0.41, 0.49, 0.59], "still_changing_in_the_last_cycle": "175, 250 and 325 to 350 °C", "earlier_cycles_that_did_grow_where_the_last_doesn't,_if_ten_or_more": {"250 °C": 91, "325 °C": 89, "350 °C": 48, "375 °C": 31, "400 °C": 24}}, "r²SCAN+rVV10": {"outcomes": {"50 to 200 °C": "unlimited growth, with solid C favoured", "225 to 350 °C": "no growth of Ru, with solid C favoured", "375 to 400 °C": "no growth of Ru, with solid Ru2P favoured; the precursor by itself deposits more if its residues can form Ru2P", "425 to 450 °C": "no growth of Ru, with solid RuP favoured; the precursor by itself deposits more if its residues can form Ru2P", "475 to 650 °C": "no growth of Ru, with solid C favoured; the precursor by itself deposits more if its residues can form Ru2P"}, "°C": [100, 150, 200, 250, 300, 350, 400], "Ru in a cycle": [0.3, 0.33, 0.3, 0, 0, 0, 0], "Ru from the precursor alone": [0.29, 0.25, 0.3, 0.35, 0.43, 0.5, 0.47], "the same if its residues can form solids": [0.29, 0.25, 0.3, 0.35, 0.43, 0.52, 0.78], "still_changing_in_the_last_cycle": "225 °C", "earlier_cycles_that_did_grow_where_the_last_doesn't,_if_ten_or_more": {"225 °C": 73, "250 °C": 47, "275 °C": 29, "300 °C": 17, "325 °C": 10}}, "optB88-vdW": {"outcomes": {"50 to 250 °C": "unlimited growth, with solid C favoured", "275 to 300 °C": "unlimited growth", "325 to 650 °C": "unlimited growth, with solid C favoured"}, "°C": [100, 150, 200, 250, 300, 350, 400], "Ru in a cycle": [0.35, 0.36, 0.35, 0.43, 0.51, 0.61], "Ru from the precursor alone": [0.34, 0.36, 0.31, 0.35, 0.43, 0.44, 0.36], "still_changing_in_the_last_cycle": "200 °C"}, "RPBE": {"outcomes": {"50 to 500 °C": "no growth of Ru", "525 to 650 °C": "no growth of Ru, with solid C favoured"}, "°C": [100, 150, 200, 250, 300, 350, 400], "Ru in a cycle": [0, 0, 0, 0, 0, 0, 0], "Ru from the precursor alone": [0, 0, 0, 0, 0, 0, 0], "at_400_°C_where_the_cycles_give_no_growth": {"left_on_each_nm2": {"C*": 0.45, "O*": 0.16}, "most_limiting_step": "RuH2(PF3)4(g) → RuH2(PF3)4*, in the dose and purge of RuH2(PF3)4. Its barrier on the bare face is 0.80 eV. Made ten times faster both ways, it raises the growth a few cycles later from 4.5e-07 to 8.4e-07, the most of 43 tried that pile up no residue. Over the last 20 of 200 more cycles the mean growth is 4.6e-07 with that haste, and 2.5e-07 without."}}, "rev-vdW-DF2, if every adsorbate crowds every other": {"50 to 650 °C": "unlimited growth, with solid C favoured"}}, "one_simulated_cycle": {"about": "Cycle 100 of rev-vdW-DF2's simulation at 50 °C, on each nm². Only the largest amounts are given.", "doses": [{"dose": "RuH2(PF3)4", "gases_given_off_less_taken_up": {"PF3(g)": 0.87, "RuH2(PF3)4(g)": -0.22, "H2(g)": 0.074}, "left_after_its_purge": {"CH*": 6.4, "H*": 5.1, "CO*": 4.6, "O*": 0.89, "PF*": 0.89, "CCO*": 0.27}}, {"dose": "CH3CH2OH", "gases_given_off_less_taken_up": {"H2(g)": 0.15}, "left_after_its_purge": {"CH*": 6.4, "H*": 4.8, "CO*": 4.6, "O*": 0.89, "PF*": 0.89, "CCO*": 0.28}}]}, "simulated_window_up_to_400_°C": {"rev-vdW-DF2": "none", "r²SCAN+rVV10": "none", "optB88-vdW": "none", "RPBE": "none", "agreement": "No functional has one.", "rev-vdW-DF2, if every adsorbate crowds every other": "none"}}